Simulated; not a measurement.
{"formula": "MgCrSi2O6", "space_group": "Pbca", "property": "relaxed structure and formation energy", "method": {"name": "r²SCAN+U (U = 1 eV on Cr)", "program": "dft", "known_error": "On oxides and halides with a U in our tests, it missed measured formation enthalpies by 0.03 eV per atom and volumes by 1% on average. Its competing phases and elements may have used any of our builds. Put on one zero, their energies agreed within 0.13 meV per atom in nine of ten, but about one magnetic run in fifty ended in another state."}, "notes": ["The hull is built from a list of measured and predicted phases of these elements, in the same method. Most of those were relaxed by a learned potential and then loosely by DFT, which in a few left the potential's cell as it was.", "The energies of the metals with a U, and of O₂, F₂ and Cl₂, each have a shift that is fitted to measured formation enthalpies.", "A label such as Si1 counts that element's sites, in the structure's order.", "The formation energy is relative to hcp Mg, Cr's fitted energy, diamond Si and O₂'s fitted energy.", "The relaxed crystal is itself among the listed phases, one from the Materials Project.", "In our tests on oxides, the gap in r²SCAN with a U missed measured ones by 0.5 eV on average, and was about as often too wide as too narrow.", "r²SCAN+U can choose the wrong magnetic order, or give one to a crystal that really has none."], "caution": "Some of these results are doubtful; see the notes after them.", "structure": {"cell": {"a": 5.284, "b": 18.357, "c": 8.949}, "sites": [["Mg", "8c", 0.1086, 0.1256, 0.1538], ["Cr", "8c", 0.1181, 0.1241, 0.5177], ["Si", "8c", 0.0766, 0.7263, 0.6638], ["Si", "8c", 0.2291, 0.0228, 0.8391], ["O", "8c", 0.0712, 0.6866, 0.172], ["O", "8c", 0.0691, 0.6882, 0.5028], ["O", "8c", 0.0513, 0.549, 0.7197], ["O", "8c", 0.1469, 0.1937, 0.7252], ["O", "8c", 0.2073, 0.5647, 0.9922], ["O", "8c", 0.2259, 0.5658, 0.3412]], "relaxed_in": "r²SCAN+U (U = 1 eV on Cr)", "before_relaxation": {"source": "a calculated one from the Materials Project", "space_group": "Pbca", "cell": {"a": 5.318, "b": 18.606, "c": 9.098}, "sites": [["Mg", "8c", 0.1173, 0.1246, 0.1522], ["Cr", "8c", 0.124, 0.1237, 0.5188], ["Si", "8c", 0.0636, 0.7283, 0.6618], ["Si", "8c", 0.2138, 0.0243, 0.8368], ["O", "8c", 0.0592, 0.6845, 0.1671], ["O", "8c", 0.063, 0.6883, 0.5032], ["O", "8c", 0.0757, 0.5509, 0.7105], ["O", "8c", 0.1648, 0.1966, 0.731], ["O", "8c", 0.2062, 0.566, 0.9859], ["O", "8c", 0.2111, 0.5639, 0.3377]]}}, "values": {"formation_energy_eV_per_atom": -2.874, "energy_above_hull_meV_per_atom": 38, "band_gap_eV": 2.29, "gap_is_direct": true, "least_direct_gap_eV": 2.29, "density_g_per_cm3": 3.5, "volume_Å3_per_atom": 10.85, "magnetic_order": "antiferromagnetic", "kind_of_order_is_decided_in_this_method": true, "net_moment_μB_per_formula_unit": 0.0, "dimensions_of_bonding": 3, "is_polar": false, "nearest_neighbours_Å": {"Si–O": 1.6, "Cr–O": 2.03, "Mg–O": 2.04}, "neighbours": {"Mg": "6 O at 2.04 to 2.19 Å [MgO₆ octahedron, angles 83 to 97°]", "Cr": "7 O (5 at 2.03 to 2.28 and 2 at 2.87 Å) and 1 Si at 2.80 Å", "Si1 and Si2": "4 O at 1.60 to 1.67 Å [SiO₄ tetrahedron, angles 99 to 118°]", "O1 and O6": "1 Si at 1.60 to 1.63 Å, 2 Mg at 2.04 to 2.19 Å and 1 Cr at 2.08 to 2.28 Å", "O2 and O5": "1 Si at 1.60 to 1.61 Å, 1 Cr at 2.03 to 2.04 Å and 1 Mg at 2.04 to 2.07 Å", "O3": "2 Si at 1.64 and 1.65 Å (139° apart) and 2 Cr at 2.87 Å", "O4": "2 Si at 1.65 and 1.67 Å (134° apart) and 1 Cr at 2.26 Å"}, "shortest_distances_of_other_pairs_Å": {"Mg–Cr": 3.01, "Si–Si": 3.06, "Mg–Mg": 3.15, "Mg–Si": 3.19}, "lowest_mixture_of_other_formulas": [{"formula": "SiO2", "space_group": "P3_221", "share_of_atoms": 0.4, "formation_energy_eV_per_atom": -3.12, "structure_is_from": "the Materials Project"}, {"formula": "MgSiO3", "space_group": "P2_1/c", "share_of_atoms": 0.333, "formation_energy_eV_per_atom": -3.158, "structure_is_from": "the Materials Project"}, {"formula": "MgCr2O4", "space_group": "Fd-3m", "share_of_atoms": 0.233, "formation_energy_eV_per_atom": -2.621, "structure_is_from": "the Materials Project"}, {"formula": "Cr", "share_of_atoms": 0.033}], "energy_above_that_mixture_meV_per_atom": 38}, "notes_on_the_results": {"notes": ["DFT reaches this structure both by itself and after a learned potential has taken the relaxation's first steps. No distortion of lower symmetry was looked for, except any that an order of spins or orbitals brings, so the crystal may be unstable against one.", "Through its 6 O, Mg shares edges with 2 Mg and 3 Cr, and corners with 6 Si. Through its 7 O, Cr shares edges with 3 Mg and 3 Si, and corners with 2 Cr and 4 Si. Through its 4 O, Si1 shares an edge with 1 Cr, and corners with 3 Mg, 2 Cr and 2 Si (Si–O–Si 134°). Through its 4 O, Si2 shares edges with 2 Cr, and corners with 3 Mg, 2 Cr and 2 Si (Si–O–Si 139°).", "Another structure of this formula, one from the Materials Project in space group C2/c, lies 5 meV per atom above the crystal, which counts as a tie, and has nearly the same volume.", "The lowest calculated mixture of competing phases rests on the fitted energy of Cr, with which that metal's compounds are usually off by 0.1 eV for each of its atoms, and seldom by over 0.3. Alloys and other metal-rich compounds of Cr are left out in r²SCAN+U, and one of them might lower the mixture.", "Occupations of the d shells' natural orbitals, out of 1 for each spin, with U = 1 eV on Cr: Cr, majority 0.99 × 3, 0.97, 0.22 and minority 0.15, 0.07, 0.05 × 2, 0.03.", "The electrons with a U may settle in several states, and this is the lowest that a search found in this cell.", "The band gap is direct, at a point near k = (0.38, 0.08, 0.04). Here k is in the reciprocal axes of the conventional cell."]}, "run_times": {"relaxation_and_ground_state": ["The learned potential PET-OMat, first guess at the structure, which DFT may not use (80 atoms): 18 s on 4 vCPUs (AMD EPYC).", "r²SCAN+U single point, 39 runs (spin-polarised): from 11 s (80 atoms, 8 k-points, light settings) to 3.4 min (80 atoms, 48 k-points) on 16 vCPUs, summing to 21 min.", "r²SCAN+U search for the lowest filling of the orbitals, 3 runs (80 atoms, 6 k-points, spin-polarised, light settings): 55 to 60 s each on 16 vCPUs, summing to 2.9 min.", "r²SCAN+U relaxation, 2 runs (80 atoms, spin-polarised, 7 steps): 31 s (8 k-points) and 37 s (12 k-points) on 16 vCPUs (AMD EPYC).", "r²SCAN+U single point with band energies, 2 runs (80 atoms, 48 k-points, spin-polarised): 93 s (bands at 23 k-points) and 2.2 min (bands at 26 k-points) on 16 vCPUs.", "Together these used 7.8 vCPU-hours."]}}